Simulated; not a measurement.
{"film": "amorphous In–Ga–Zn oxide (In:Ga:Zn = 2:2:1)", "defect": "one added H", "method": "Plane-wave PAW DFT in VASP 6.6.1, with the potentials In_d, Ga_d_GW, Zn, O and H, at 450 eV, in a periodic amorphous cell of about 72 metal atoms, made self-consistent at the one k-point (¼, ¼, ¼). Each run begins with a rough one in PBEsol, which in a charged cell gives a BRMIX warning, as it starts from neutral atoms. Every run is a single point at a structure that r²SCAN relaxed in our DFT code, in a cell that a learned potential had quenched. A defect's structure is a minimum from a search about one site. It needn't be the lowest there, nor its charge the stable one. The cell has one defect for about 100 O, and a uniform background cancels any charge. Its O are matched to the perfect film's by the least movement, which also names any vacant site, and a distance from the defect is from the nearest of that site and its H. The O K edge is the absorption of X-rays by one O's 1s electron, in the dipole approximation, as the mean of three polarisations. The cell is made self-consistent, without spin, with a whole 1s electron or half of one taken from that O and from the cell, in the meta-GGA r²SCAN or LAK. With that density held, the empty levels are found at four special k-points. A line's energy is its level, plus the cost in total energy of the whole hole in the same functional, plus one constant for each method, which puts crystalline ZnO's highest peak at 537.6 eV, the median of seven published spectra, which span 1.1 eV. Lines are Gaussians, 1 eV wide at half height, and there are no vibrations or excitations of a second electron. Everything is for 528 to 548 eV. The edge is where the cross-section first reaches 0.25 Mb, the mean energy is weighted by it, and a peak is a maximum that stands out by 3% of the highest. An initial-state shift is the depth of r²SCAN's 1s level with no hole, less the mean in the perfect cell. For that, the levels of the half of the atoms that lie furthest from the defect are aligned with the perfect cell's. The O is the hydroxyl's, or at a vacancy the one within 4 Å whose level the vacancy changes most, up or down. It's compared with the O at the same site of the perfect film. A film's spectrum would be the mean over all its O. The initial-state shifts aren't corrected for the charged defect's periodic images or background. In, Ga and Zn count as bonded to O within 2.65, 2.35 and 2.5 Å, and to H within 2.45, 2.2 and 2.25, and H to O within 1.3.", "film's_making": "The film is modelled by 8 cubic, periodic and stoichiometric cells of 168 atoms, with no surface and no hydrogen of their own. A learned potential cooled each from a melt, at 10 K/ps from 1,900 to 700 K, at no pressure. r²SCAN relaxed the cells to zero pressure, though a cube keeps a shear stress of about 1 GPa, and aged them: it put a vacancy (neutral, and +2) or a proton at each O, or a hydride beside each metal atom, relaxed, undid that and relaxed again, and kept any form that was over 0.04 eV lower with no O–O or metal–metal bond. A wider search can still find lower ones. A sputtered or ALD film isn't made so, and its structure may differ.", "known_errors": "At three sites in r²SCAN with a whole hole, a 3×3×3 mesh in place of the four k-points changed the cross-section by 1% on average, and moved the edge and peaks by at most 0.1 eV, though a faint peak can come or go. No larger cell was tried, and no second code has repeated a spectrum.", "lab_check": "Six measured peaks of crystalline β-Ga₂O₃, In₂O₃ and Mg(OH)₂ were compared with our nearest ones. On the scale that we had fixed beforehand, from the highest peaks of ZnO and MgO, r²SCAN's with a whole hole were 1.0 eV off on average, or 30% of the peaks' spacing, which misses our bar of 15%. That matched different peaks of MgO, so after seeing the spectra we set the scale here on ZnO alone. On it the miss is 0.5 eV (15%) with a whole hole in either functional, which is no fresh test. Half a hole does as well on the oxides, but gives no separate first peak in the hydroxide. The heights weren't checked, and we found no measured spectrum of a film like these or of a defect.", "series": "O K edges: added H atoms in amorphous In–Ga–Zn oxide (In:Ga:Zn = 2:2:1)", "cell": {"name": "cell 5, site 84", "atoms_with_no_defect": "In28 Ga28 Zn14 O98", "side_Å": 12.82, "film's_density_g/cm³": 5.88}, "charge": "+1", "hydrogen_is": "a hydroxyl", "atoms_within_4_Å_of_the_defect_or_described_below,_by_their_numbers_in_this_cell,_xyz_in_Å": "H 168: 0.00 0.00 0.00; O 150: -0.03 0.14 0.98; O 84: -0.23 -0.35 -1.64; Ga 44: 1.90 0.27 1.33; Ga 49: -1.36 -1.76 -1.13; Ga 48: -0.22 -1.54 2.02; In 6: -1.66 1.38 -1.47; O 95: 2.59 -0.33 -0.22; O 107: -0.66 -2.55 0.39; O 117: -2.68 -0.48 -0.87; O 113: 1.87 2.17 0.68; O 135: -1.75 2.33 0.51; O 82: 0.39 2.39 -1.75; Zn 63: -1.85 1.15 2.10; O 126: 1.60 -1.24 2.44; Ga 34: 0.76 -0.21 -3.16; In 18: 2.74 1.60 -1.17; In 8: 0.08 3.40 0.18; O 132: -1.42 -0.64 3.12; O 115: 2.56 -0.15 -2.72; Ga 52: 3.03 -1.74 -1.37", "O": "atom 150", "is": "a hydroxyl's O", "neighbours_(and_how_many_O_each_metal_has)": "Ga at 1.97 Å (5 O), Ga at 1.99 Å (5 O), Zn at 2.37 Å (5 O); H at 0.990 Å", "from_the_defect_Å": 0.99, "in_the_perfect_film": "Ga at 1.86 Å (5 O), Ga at 1.90 Å (5 O), Zn at 2.02 Å (5 O)", "moved_from_there_Å": 0.27, "initial-state_shift_in_r²SCAN_eV": 0.83, "of_which_the_change_from_the_perfect_film_eV": 1.53, "absorption_in_the_perfect_film": {"cross-section_in_Mb_at_every_0.5_eV_from_528_eV": {"r²SCAN, whole hole": "0.00 0.00 0.00 0.00 0.00 0.02 0.04 0.09 0.18 0.31 0.48 0.60 0.84 1.17 1.14 0.98 0.84 0.74 0.78 0.82 0.80 0.69 0.58 0.50 0.47 0.46 0.53 0.60 0.59 0.50 0.41 0.40 0.43 0.46 0.48 0.48 0.49 0.47 0.42 0.39 0.38", "r²SCAN, half a hole": "0.00 0.00 0.00 0.01 0.02 0.04 0.07 0.12 0.19 0.31 0.40 0.45 0.68 0.96 1.04 1.05 1.00 0.96 0.96 1.01 1.02 0.90 0.74 0.63 0.58 0.58 0.63 0.68 0.71 0.64 0.55 0.53 0.54 0.57 0.59 0.61 0.59 0.54 0.49 0.47 0.47", "LAK, whole hole": "0.00 0.00 0.00 0.00 0.00 0.02 0.05 0.10 0.19 0.32 0.48 0.59 0.81 1.11 1.10 0.97 0.83 0.74 0.78 0.81 0.77 0.66 0.55 0.48 0.44 0.43 0.49 0.56 0.56 0.50 0.42 0.39 0.43 0.46 0.48 0.48 0.48 0.46 0.42 0.39 0.38"}, "peaks_in_eV_(and_Mb)": {"r²SCAN, whole hole": "534.7 (1.21), 537.6 (0.83), 541.7 (0.61), 546.0 (0.49)", "r²SCAN, half a hole": "535.4 (1.05), 537.8 (1.03), 541.9 (0.71), 545.6 (0.61)", "LAK, whole hole": "534.7 (1.15), 537.5 (0.81), 541.7 (0.57), 546.0 (0.48)"}, "edge_eV": {"r²SCAN, whole hole": 532.29, "r²SCAN, half a hole": 532.26, "LAK, whole hole": 532.26}, "mean_energy_eV": {"r²SCAN, whole hole": 539.04, "r²SCAN, half a hole": 539.42, "LAK, whole hole": 539.04}}, "absorption_with_the_defect": {"cross-section_in_Mb_at_every_0.5_eV_from_528_eV": {"r²SCAN, whole hole": "0.00 0.00 0.00 0.00 0.00 0.00 0.00 0.00 0.00 0.01 0.03 0.09 0.19 0.34 0.55 0.74 1.02 1.25 1.23 1.20 1.24 1.19 1.08 1.08 1.04 0.85 0.72 0.65 0.62 0.62 0.63 0.57 0.45 0.36 0.34 0.38 0.41 0.42 0.40 0.38 0.40", "r²SCAN, half a hole": "0.00 0.00 0.00 0.00 0.00 0.00 0.00 0.00 0.01 0.03 0.06 0.10 0.18 0.29 0.39 0.49 0.74 0.92 0.91 0.87 0.96 1.09 1.11 1.21 1.29 1.25 1.08 0.94 0.88 0.92 0.99 0.90 0.68 0.53 0.50 0.52 0.55 0.53 0.49 0.49 0.49", "LAK, whole hole": "0.00 0.00 0.00 0.00 0.00 0.00 0.00 0.00 0.00 0.01 0.03 0.08 0.17 0.31 0.51 0.70 0.95 1.21 1.27 1.22 1.21 1.17 1.05 1.04 1.02 0.86 0.71 0.62 0.58 0.58 0.59 0.56 0.47 0.38 0.35 0.37 0.40 0.42 0.41 0.39 0.39"}, "peaks_in_eV_(and_Mb)": {"r²SCAN, whole hole": "536.6 (1.26), 538.1 (1.24), 546.5 (0.42)", "r²SCAN, half a hole": "536.7 (0.93), 540.1 (1.30), 543.0 (0.99), 546.1 (0.55)", "LAK, whole hole": "536.8 (1.27), 546.6 (0.42)"}, "edge_eV": {"r²SCAN, whole hole": 534.23, "r²SCAN, half a hole": 534.33, "LAK, whole hole": 534.31}, "mean_energy_eV": {"r²SCAN, whole hole": 539.88, "r²SCAN, half a hole": 540.69, "LAK, whole hole": 539.93}}, "change_from_the_perfect_film_eV": {"edge": {"r²SCAN, whole hole": 1.94, "r²SCAN, half a hole": 2.07, "LAK, whole hole": 2.05}, "mean energy": {"r²SCAN, whole hole": 0.84, "r²SCAN, half a hole": 1.27, "LAK, whole hole": 0.89}}, "run_times": ["r²SCAN ground state, with core levels and field gradients, in VASP, 2 runs (168 to 169 atoms): 542 to 591 s each on 16 vCPUs (Intel Xeon).", "r²SCAN single point with a core hole, and its absorption at that density, in VASP, 2 runs (168 to 169 atoms): 1,623 to 2,242 s each on 16 vCPUs (AMD EPYC).", "r²SCAN single point with half a core hole, and its absorption at that density, in VASP, 2 runs (168 to 169 atoms): 1,723 to 2,038 s each on 16 vCPUs (AMD EPYC, Intel Xeon).", "LAK single point with a core hole, and its absorption at that density, in VASP, 2 runs (168 to 169 atoms): 2,329 to 2,559 s each on 16 vCPUs (AMD EPYC).", "LAK ground state, with core levels and field gradients, in VASP, 2 runs (168 to 169 atoms): 750 to 959 s each on 16 vCPUs (AMD EPYC)."]}